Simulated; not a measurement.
{"formula": "CsAu2F7", "space_group": "C2/c", "property": "Bader charges", "method": {"name": "r²SCAN, with Bader's analysis of the density", "program": "our DFT code", "known_error": "In our tests on over 100 crystals, our DFT code's and VASP's mean charges of an element differed by 0.01 e in the median, and by about 0.3 e at most, in perchlorates, where our DFT code's match a calculation with all the electrons."}, "notes": ["Sites are numbered by element in the order of the structure's list, and are given only where an element's atoms differ by 0.05 e or more.", "A Bader charge is not an oxidation state: in a salt it's usually smaller, and in an alloy it also counts how the atoms share the space.", "Our own script averages the atoms' charges, and gives any maximum of the density on a bond between two like atoms of a non-metal or metalloid to those atoms.", "The values leave out spin–orbit coupling.", "The remaining notes are on the crystal's structure and ground state.", "In our tests on compounds of Rh, Ir, Pd, Pt or Au with oxygen or a halogen, the gap in r²SCAN was typically 30 to 50% narrower than HSE06's, which may itself be too wide.", "With spin–orbit coupling a gap in r²SCAN is usually too narrow, so it needn't be nearer the real one than the gap without."], "values": {"mean_charges_e": {"Cs": 0.96, "Au": 1.55, "F": -0.58}, "charges_of_unlike_sites_e": {"F1": -0.56, "F2": -0.55, "F3": -0.6, "F4": -0.6}, "mean_basin_volumes_Å3": {"Cs": 35.9, "Au": 18.4, "F": 15.9}}, "structure": {"cell": {"a": 11.452, "b": 10.803, "c": 7.464, "beta": 125.14}, "sites": [["Cs", "4e", 0, 0.193, 0.25], ["Au", "8f", 0.1868, 0.3999, 0.8533], ["F", "4e", 0, 0.6805, 0.25], ["F", "8f", 0.1322, 0.0333, 0.0486], ["F", "8f", 0.1421, 0.453, 0.4478], ["F", "8f", 0.2328, 0.2509, 0.7628]], "relaxed_in": "r²SCAN", "starting_structure": "a calculated one from the Materials Project"}, "ground_state": {"method": "r²SCAN", "program": "our DFT code", "energy_above_hull_meV_per_atom": 0, "magnetic_order": "none"}, "notes_on_the_results": {"notes": ["The basins leave out 2% of the cell, where the density is under 0.001 electrons per bohr³."]}, "run_times": {"this_property": ["Our DFT code, r²SCAN single point with Bader charges (20 atoms, 100 k-points): 13 s on 16 vCPUs (AMD EPYC)."]}}